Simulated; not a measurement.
{"property": "how strain changes a hop's barrier", "host": "fcc Al", "formula": "Al", "defect": "Zn on a site of Al paired with a vacancy of Al", "symbol": "Zn_Al–v_Al", "method": "Plane-wave PAW DFT, in a supercell of 108 sites with 6×6×6 k-points, Methfessel–Paxton smearing of 0.2 eV and the defect's own symmetry, at 0 K and without vibrations, dispersion or spin–orbit coupling. The starts are the lowest form and the highest saddle of the lowest path for long-range travel that a search with elastic bands had found in r²SCAN, without strain and with an older build. That path keeps the vacancy within 4.0 Å of the guest. PBEsol relaxed the atoms to 0.005 eV/Å without strain, and to 0.01 at each strain of the series. The saddle, to twice those forces, came from a minimum-mode search on 2×2×2 k-points that tested its curvature and order once but not its ends, and was mostly followed by relaxations across that mode and our own Newton steps along it. r²SCAN and RPBE each moved the atoms again, without strain. Each method has its own lattice and elastic constants, and its cutoff's middle is 390 eV in PBEsol, 450 eV in r²SCAN and 390 eV in RPBE. Each relaxed cell was searched for lower electronic states of that symmetry. A strained one starts from the unstrained structure and magnetic order, so another form may come lower under strain. Dipoles come from the stress less the perfect supercell's, averaged over the defect's own symmetry.", "known_error": "This kind missed its check against measurements. The main methods missed five measured migration volumes, all small and four of them in metals, by 93% of their mean size on average, and one in its sign. PBEsol came within 15% on average of ten activation volumes of diffusion in Cu, Ag, Au and Al, but those are mostly the vacancy's formation. Five interstitials' anisotropies at rest in bcc metals came within 4% on average, though four were measured only as one range. No compound or saddle's anisotropy was checked. The k-mesh suits the barrier and the migration volume, in which its error mostly cancels, but is coarse for each state's own relaxation volume and dipole. ", "definitions": "Strain and stress are positive in tension. The conventional cell's a lies along x and its b in the plane of x and y, and tensors are listed as xx, yy, zz, yz, xz and xy. The elastic dipole is minus the formation energy's slope in the strain, with the atoms' chemical potentials fixed. The relaxation volume is that energy's slope in the pressure, where 1 Å³ is 6.24 meV/GPa. It's the crystal's change of volume at a fixed number of sites. An atom's listed neighbours are only its nearest, and may leave out bonds that are over about a tenth longer. So these volumes and the series leave out the new site that a vacancy's atom may take elsewhere, which its formation volume and enthalpy would include. The barrier is the saddle's energy over the lowest form's, which needn't lie beside it, and leaves out the defect's formation. The migration dipole is the saddle's less the mean over the lowest form's orientations, and a positive migration volume means that pressure raises the barrier. Under biaxial strain the crystal is a film on the named plane with a free face, and under uniaxial stress a bar along the named direction with free sides, both by linear elasticity. Slopes are for the printed orientation under each equivalent plane or direction. The series takes at each sign the one that lowers the energy most, as if the defect could turn, and does so for the form and the saddle separately, so it gives the easiest copy of this hop, which needn't be enough for long-range travel. The barrier's slopes hold only while a strain splits the lowest form's orientations by less than kT.", "notes": ["Another form lay within 0.15 eV of the lowest, and could fall below it under strain."], "host_crystal": {"space_group": "Fm-3m", "a_b_c_Å": {"PBEsol": [4.015, 4.015, 4.015], "r²SCAN": [3.994, 3.994, 3.994], "RPBE": [4.065, 4.065, 4.065]}, "volume_per_atom_Å3": {"PBEsol": 16.18, "r²SCAN": 15.93, "RPBE": 16.8}, "bulk_modulus_GPa": {"PBEsol": 82, "r²SCAN": 92, "RPBE": 76}, "elastic_constants_in_PBEsol_GPa": {"C11": 118, "C12": 64, "C44": 36}}, "lowest_form": {"structure_in_PBEsol": {"point_group_within_0.04_Å": "mm2", "in_words": "One Zn has 11 Al at 2.76 to 2.88 Å, and lies on a site of Al, which in the perfect crystal has 12 neighbours at a mean 2.84 Å. A site of Al, which in the perfect crystal has 12 neighbours at a mean 2.84 Å, is empty, with 11 Al at 2.77 to 2.80 Å and 1 Zn at 2.78 Å from its middle.", "nearest_atoms_Å": ["Zn -0.98 -0.98 0.00", "Al 0.97 -0.99 1.95", "Al -0.99 0.97 1.95", "Al 0.97 -0.99 -1.95", "Al -0.99 0.97 -1.95", "Al 0.98 2.96 1.97", "Al 2.96 0.98 1.97", "Al 0.98 2.96 -1.97", "Al 2.96 0.98 -1.97", "Al 2.96 2.96 0.00", "Al -0.99 2.97 0.00", "Al 2.97 -0.99 0.00", "Al -3.02 0.98 0.00", "Al 0.98 -3.02 0.00", "Al -3.02 -1.02 2.00", "Al -1.02 -3.02 2.00", "Al -3.02 -1.02 -2.00", "Al -1.02 -3.02 -2.00", "Al -3.02 -3.02 0.00"]}, "Bader_charges_and_volumes_in_PBEsol": "Zn -0.59 e and 18.6 Å³", "elastic_dipole_eV": {"PBEsol": [-3.3, -3.3, -3.9, 0.0, 0.0, 0.0], "r²SCAN": [-3.1, -3.1, -3.6, 0.0, 0.0, 0.0], "RPBE": [-2.5, -2.5, -2.8, 0.0, 0.0, -0.1]}, "relaxation_volume_Å3": {"PBEsol": -6.8, "r²SCAN": -5.7, "RPBE": -5.5}}, "saddle": {"structure_in_PBEsol": {"point_group_within_0.04_Å": "m", "in_words": "One Zn has 1 Al at 2.55 Å and 9 Al at 2.71 to 2.87 Å, and lies 0.18 Å from a site of Al, which in the perfect crystal has 12 neighbours at a mean 2.84 Å. One Al lies between the sites, with 1 Zn at 2.55 Å and 3 Al at 2.61 to 2.64 Å. A site of Al, which in the perfect crystal has 12 neighbours at a mean 2.84 Å, is empty, with 10 Al at 2.74 to 2.97 Å and 1 Zn at 2.99 Å from its middle. A second has the same distances.", "nearest_atoms_Å": ["Zn -0.78 -1.61 -0.78", "Al 0.23 0.50 0.23", "Al 1.32 -1.59 1.32", "Al -0.76 2.70 -0.76", "Al 1.29 2.67 1.29", "Al -2.75 -3.47 -0.73", "Al -0.73 -3.47 -2.75", "Al 1.23 0.55 3.20", "Al 3.20 0.55 1.23", "Al -2.65 0.56 -0.69", "Al -0.69 0.56 -2.65", "Al -2.67 -1.42 1.27", "Al 1.27 -1.42 -2.67", "Al -2.73 -1.44 -2.73", "Al -2.69 0.56 3.24", "Al 3.24 0.56 -2.69", "Al 1.28 -3.48 -0.73", "Al -0.73 -3.48 1.28", "Al -2.69 2.54 1.28", "Al -0.73 2.54 3.25"]}, "Bader_charges_and_volumes_in_PBEsol": "Zn -0.82 e and 18.6 Å³; Al +0.11 e and 18.9 Å³"}, "hop": {"largest_moves_between_its_ends": "Al by (1.9, 0.0, -1.9) Å", "barrier_eV": {"PBEsol": 0.56, "r²SCAN": 0.72, "RPBE": 0.57}, "migration_dipole_eV": {"PBEsol": [0.1, 4.1, 0.1, -0.3, 0.5, -0.3], "r²SCAN": [0.3, 5.1, 0.3, -0.3, 0.0, -0.3], "RPBE": [0.2, 3.8, 0.2, -0.3, 0.3, -0.3]}, "migration_volume_Å3": {"PBEsol": 2.8, "r²SCAN": 3.4, "RPBE": 3.0}, "slopes_of_the_barrier": {"meV_per_%_of_biaxial_strain": {"(1 1 1)": {"PBEsol": -19, "r²SCAN": -30, "RPBE": -18}, "(1 -1 -1), (1 1 -1)": {"PBEsol": -22, "r²SCAN": -23, "RPBE": -20}, "(1 -1 1)": {"PBEsol": -2, "r²SCAN": -15, "RPBE": -4}}, "meV_per_%_of_strain_under_uniaxial_stress": {"[1 0 0], [0 0 1]": {"PBEsol": 13, "r²SCAN": 15, "RPBE": 12}, "[0 1 0]": {"PBEsol": -40, "r²SCAN": -49, "RPBE": -37}}}, "classical_rates_with_an_assumed_prefactor_of_1e13_per_s": {"at_400_°C": {"log10_of_hops_per_s": {"PBEsol": 8.8, "r²SCAN": 7.6, "RPBE": 8.7}, "factor_at_1_GPa_of_pressure": {"PBEsol": 0.74, "r²SCAN": 0.7, "RPBE": 0.72}, "range_of_the_methods_in_decades": 1.2}}}, "agreement_of_the_methods": "Each of the defect's volumes and slopes has 3 methods. Of the 8 that aren't close to zero, they agree on every sign, and their range is a median 22% of the largest size.", "series_in_PBEsol": {"hydrostatic_pressure": {"volume_change_%": [-1.5, 0.0, 1.5], "pressure_GPa": [1.28, 0.0, -1.19], "lowest_form": {"mean_distance_from_Zn_to_its_11_nearest_Al_Å": [2.803, 2.817, 2.831], "mean_distance_from_an_empty_site_of_Al_to_its_neighbours_Å": [2.77, 2.784, 2.798]}, "saddle": {"mean_distance_from_Zn_to_its_8_nearest_Al_Å": [2.722, 2.736, 2.75], "mean_distance_from_an_empty_site_of_Al_to_its_neighbours_less_any_that_has_left_its_site_Å": [2.829, 2.843, 2.858]}, "barrier_eV": [0.583, 0.561, 0.539]}, "biaxial_strain_on_(1 1 1)_unless_another_is_named": {"strain_%": [-2.0, -1.0, 0.0, 1.0, 2.0], "stress_GPa": [-3.16, -1.48, 0.0, 1.28, 2.36], "volume_change_per_unit_strain": 1.12, "lowest_form": {"plane": ["(1 -1 -1)", "(1 -1 -1)", null, "(1 1 1)", "(1 1 1)"], "mean_distance_from_Zn_to_its_11_nearest_Al_Å": [2.797, 2.808, 2.817, 2.829, 2.841], "mean_distance_from_an_empty_site_of_Al_to_its_neighbours_Å": [2.76, 2.773, 2.784, 2.795, 2.806]}, "saddle": {"plane": ["(1 -1 1)", "(1 -1 1)", null, "(1 -1 -1)", "(1 -1 -1)"], "mean_distance_from_Zn_to_its_8_nearest_Al_Å": [2.7, 2.719, 2.736, 2.743, 2.751], "mean_distance_from_an_empty_site_of_Al_to_its_neighbours_less_any_that_has_left_its_site_Å": [2.823, 2.833, 2.843, 2.857, 2.87]}, "barrier_eV": [0.565, 0.563, 0.561, 0.535, 0.504]}, "uniaxial_stress_along_[1 0 0]_unless_another_is_named": {"strain_%": [-1.0, 0.0, 1.0], "stress_GPa": [-0.74, 0.0, 0.73], "volume_change_per_unit_strain": 0.3, "lowest_form": {"direction": ["[0 0 1]", null, "[1 0 0]"], "mean_distance_from_Zn_to_its_11_nearest_Al_Å": [2.812, 2.817, 2.819], "mean_distance_from_an_empty_site_of_Al_to_its_neighbours_Å": [2.781, 2.784, 2.787]}, "saddle": {"direction": ["[1 0 0]", null, "[0 1 0]"], "mean_distance_from_Zn_to_its_8_nearest_Al_Å": [2.733, 2.736, 2.738], "mean_distance_from_an_empty_site_of_Al_to_its_neighbours_less_any_that_has_left_its_site_Å": [2.84, 2.843, 2.846]}, "barrier_eV": [0.552, 0.561, 0.524]}}, "run_times": ["PBEsol relaxation and search for lower states of the perfect supercell, in the DFT code (108 atoms): 37 s on 16 vCPUs (AMD EPYC).", "PBEsol relaxation and search for lower states, in the DFT code (107 atoms): 321 s on 16 vCPUs (Intel Xeon).", "PBEsol relaxations and searches for lower states under strain of the perfect supercell, in the DFT code, 7 runs (108 atoms): 57 to 315 s each on 16 vCPUs (AMD EPYC, Intel Xeon).", "PBEsol relaxations and searches for lower states under strain, in the DFT code, in which at least one calculation stopped for want of memory, 3 runs (107 atoms): 196 to 253 s each on 16 vCPUs (AMD EPYC).", "PBEsol relaxations and searches for lower states under strain, in the DFT code, 3 runs (107 atoms): 254 to 1,204 s each on 32 vCPUs (AMD EPYC, Intel Xeon).", "PBEsol saddle search, in the DFT code (107 atoms): 82 s on 16 vCPUs (AMD EPYC).", "PBEsol saddle search and search for lower states, in the DFT code, in which at least one calculation stopped for want of memory (107 atoms): 270 s on 16 vCPUs (AMD EPYC).", "PBEsol saddle search and search for lower states, in the DFT code (107 atoms): 568 s on 32 vCPUs (Intel Xeon).", "PBEsol saddle searches and searches for lower states under strain, in the DFT code, in which at least one calculation stopped for want of memory, 3 runs (107 atoms): 358 to 459 s each on 16 vCPUs (Intel Xeon).", "PBEsol saddle searches and searches for lower states under strain, in the DFT code, in which at least one calculation stopped for want of memory, 3 runs (107 atoms): 171 to 719 s each on 32 vCPUs (AMD EPYC, Intel Xeon).", "PBEsol saddle searches and searches for lower states under strain, in the DFT code, 3 runs (107 atoms): 570 to 1,720 s each on 32 vCPUs (AMD EPYC, Intel Xeon).", "r²SCAN relaxation and search for lower states of the perfect supercell, in the DFT code (108 atoms): 38 s on 16 vCPUs (AMD EPYC).", "r²SCAN relaxation and search for lower states, in the DFT code (107 atoms): 504 s on 16 vCPUs (AMD EPYC).", "r²SCAN saddle search and search for lower states, in the DFT code, in which at least one calculation stopped for want of memory (107 atoms): 377 s on 16 vCPUs (Intel Xeon).", "r²SCAN saddle search and search for lower states, in the DFT code (107 atoms): 739 s on 32 vCPUs (Intel Xeon).", "RPBE relaxation and search for lower states of the perfect supercell, in the DFT code (108 atoms): 37 s on 16 vCPUs (AMD EPYC).", "RPBE relaxation and search for lower states, in the DFT code (107 atoms): 366 s on 16 vCPUs (AMD EPYC).", "RPBE saddle search and search for lower states, in the DFT code, in which at least one calculation stopped for want of memory (107 atoms): 746 s on 16 vCPUs (Intel Xeon).", "RPBE saddle search and search for lower states, in the DFT code (107 atoms): 282 s on 32 vCPUs (AMD EPYC)."]}